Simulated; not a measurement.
{"title": "H• breaking the last Si–C back bond of (*C)SiH₃, from the C side, on 4H-SiC(0001), with one H on each top Si atom (after 2 H₂)", "sort": "a radical's attack on the last back bond", "process": "chemical etching, by neutral molecules or atoms in a vacuum, with no ions, light or solvent", "equation": "(*C)SiH₃ + H(g) → *CH + SiH₃(g)", "notation": "A star marks an atom that is bound to the rest of the solid, a dot a dangling bond, and (g) one molecule or atom in the gas.", "surface": "4H-SiC(0001), with one H on each top Si atom. The surface had already been through (*C)₃SiH + H₂(g) → (*C)₂SiH₂ + *CH. Then came (*C)₂SiH₂ + H₂(g) → (*C)SiH₃ + *CH. Each earlier step gave the lowest such product that a search found, whatever its barrier.", "molecules": ["H, hydrogen atom"], "series": [{"series": "A radical breaks one of a surface atom's bonds (the etchant: H; the surface: 4H-SiC(0001), with one H on each top Si atom; the site: 1; the bond: to *C (a back bond); the atom's end groups: H₃; the atom's bonds to the solid: 1; the earlier steps: 2 × H₂)", "what_changes": "the atom that the radical attacks", "here": "its neighbour"}, {"series": "A radical breaks one of a surface atom's bonds (the etchant: H; the surface: 4H-SiC(0001), with one H on each top Si atom; the site: 1; the atom's end groups at first: H; the atom that the radical attacks: its neighbour; the kind of bond: one to the solid; the earlier steps' gas: H₂)", "what_changes": "the number of earlier steps on that atom", "here": "2, (*C)SiH₃, bond to *C (a back bond)"}], "method": {"slab": "The slab was cut from the bulk crystal, with 4 bilayers and an H-capped back. The lowest bilayer and its H are held. For this record DFT relaxed all but the 36 held atoms of the slab's 124 (Si₄₈C₄₈H₂₈), in a periodic cell of 10.65 by 10.65 Å at 120° (0.98 nm²) that is 25 Å high. The cell's sides and the held atoms' places were set beforehand, with our DFT code, another plane-wave PAW code.", "dft": "Plane-wave PAW DFT in VASP 6.6.1, with a cutoff of 500 eV, the Γ point alone, Gaussian smearing of 0.01 eV and a dipole correction. Each gas is one molecule in a box, at the same cutoff. The PAW datasets are VASP's C_GW_new, H_GW and Si, whose projectors are applied in real space on slabs. Structures were converged on r²SCAN+rVV10's own forces, to 0.03 eV/Å unless a doubt says otherwise, by our optimiser, in which a learned potential only chooses the next point. Each energy is then a single point from a fresh start, with its total moment held at a whole number. Where a closed shell on a slab had orbitals that polarise easily, or a narrow gap, a start with opposed moments was tried too, and a triplet if that won, if the gap was narrow or, in r²SCAN+rVV10, if one atom had filled and empty levels close together. A molecule with a small gap was tried at other total moments. Other methods began from r²SCAN+rVV10's moments, and on a slab kept an open shell's total. The lowest state is given, and that search can miss a lower one. The values in HSE06-D3(BJ), rev-vdW-DF2 and RPBE are such single points on r²SCAN+rVV10's structures, and not those methods' own minima or saddles. RPBE has no dispersion term, so can put a state that dispersion binds, as it does a large adsorbed molecule, far too high. Short launches in RPBE start each run, seed its spins, and print the charges of r²SCAN+rVV10's orbitals, which they then hold still. Their energies and forces, of which VASP can warn, aren't used. HSE06's exact exchange is on VASP's coarser grid (PRECFOCK = Fast), which by an estimate puts about 1% of such cases off by 0.02 to 0.05 eV, or over 10% of a small value.", "search": "Paths were searched with the potential PET-MAD (PET-MAD-S 1.6, learned from r²SCAN without spin), with D3(BJ) added. From 1 choice of reacting atoms it relaxed 80 poses with the bonds half made, tried to climb from 4 of them to saddles, and drove the bonds from 26 other starts, and found 0 paths. A path, or another reaction altogether, may exist. Beside those counts, a second search from 22 new starts, with another learned potential, offered DFT no further path. Paths that begin after some other reaction were refused. The lowest product was also sought by a second search, from new starts. In a further try DFT led the etchant to the bond along 3 open lines, which PET-MAD had helped to choose. On a line, one of the etchant's atoms was held near points 0.2 Å apart while the rest relaxed roughly, and was then let go. Saddles were sought freely from the humps of any line that ended as asked. Of 3 starts, none gave the step's new bonds with no other change, and 3 took the etchant to another atom or bond.", "zero_point_terms": "They are harmonic, from the vibrations of 11 atoms at and around the reacting bonds, with all the others held. DFT's are from central differences of 0.03 Å, which soften the turning of an X–H, so that a free H₂'s or HF's reads up to about 200i cm⁻¹. "}, "known_errors": ["For five abstractions of H from silanes and germane by H or Br atoms in the gas, whose measured activation energies are 0.03 to 0.22 eV, r²SCAN+rVV10 and HSE06-D3(BJ) gave no barrier, and CCSD(T) on r²SCAN+rVV10's paths was 67% too low, so all missed our mark. The highest step of one atom's removal didn't predict the measured activation energies of eight whole etches of Si and SiO₂, and missed our mark. Three of those, all by halogens or their atoms, had a stage for which no path to a stable product was found, and the other five were off by 0.8 eV on average (about 80%). These checks, and any counts of repeated searches, are from calculations in our DFT code, another code. The quickest 26 of 28 steps that were searched afresh in both codes had the same sort of outcome, though in one a search found only a part of the path. Their r²SCAN+rVV10 barriers and other energies differed by a mean 0.018 eV (under 2%), and by at most 0.05 eV but for two reaction energies (0.13 and 0.28 eV), whose searches probably found different products. The other 2 weren't compared.", "In a random 44 steps with a whole barrier, a harder search from another seed moved that by a mean 0.04 eV (3%), and lowered no highest saddle by over 0.05 eV, but in two it found only a barrier 0.3 or 0.5 eV (5 or 48%) higher. Of eight with a partial or stray path, it lowered one by 1.05 eV (75% of those barriers' mean). Of 11 with no barrier, it gave a saddle in one. ", "Energies are electronic ones, extrapolated to no smearing, with no zero-point, thermal or entropy terms and no spin–orbit coupling. They hold for this slab and coverage, and the slab's size wasn't varied for this case.", "A surface that earlier steps prepared may not be in its lowest form. ", "So the lack of a path doesn't show that this step is hard.", "An earlier step can leave the site far uphill, by up to 4 eV on diamond and SiC and about 1 eV on H-ended (110) faces of Si and Ge. The next step can relieve that strain, which may then be half or more of its reaction energy.", "The earlier steps leave the group in a pit, where its neighbours' new atoms can press on it, and its leaving relieves that strain. "], "doubts": ["Semilocal DFT spreads an unpaired electron too widely, which usually lowers a radical's barriers, and can remove them."], "reacting_bonds": {"mechanism_searched": "The radical binds to C, and the bond parts. An attack on the bond's other atom is another step.", "where_the_product's_search_began": "directly", "bonds_to_form": ["C82–H125"], "bonds_to_break": ["Si85–C82"]}, "outcome": "No path for this step was found, so the barrier is unknown. The search ended thus: “The search with the potential found no path.” The product is the lowest that a separate search with the potential found, relaxed by DFT.", "values": [{"quantity": "barrier", "definition": "No path was found.", "eV": null}, {"quantity": "reaction energy", "definition": "The energy of the products apart less that of the reactants apart. It's negative where the step releases energy.", "eV": {"r²SCAN+rVV10": -2.05, "HSE06-D3(BJ)": -1.69, "rev-vdW-DF2": -2.02, "RPBE": -2.64}, "agreement": "The slab's 3 methods with dispersion agree on the sign, and span 0.36 eV, or 18% of r²SCAN+rVV10's value. RPBE, without dispersion, has the same sign as r²SCAN+rVV10.", "zero_point_term_to_add_eV": {"r²SCAN+rVV10": 0.13}}], "states": {"about": "All of these are r²SCAN+rVV10's, unless a key names another method. An atom's number is its place in the cell, and a bonded neighbour is any atom within about 1.3 times the sum of the covalent radii, which at a saddle can be a mere contact. Stiff vibrations are the harmonic ones above 1300 cm⁻¹, of the atoms around the reacting bonds alone. An atom's moment is that within its Voronoi cell. A slab's gap and edges are those of the whole thin slab at its k-points, surface states and underside included, so they aren't the material's own. Where a molecule has no bound empty level, its LUMO is a state of its box. The dipole is the whole cell's, and is positive where its positive end is on top. Bader's charges are from VASP's smooth valence density, in basins that critic2 found, and in tests lay up to 0.23 e from those of our DFT code (about 6% of Si's, and 10% of H's). ", "in_order": [{"state": "the surface before the step", "is": "a minimum", "lengths_Å": {"Si85–C82": 1.96}, "stiff_vibrations_per_cm": [2180, 2182, 2262, 2266, 2275], "bonded_neighbours_Å": {"C82": "Si96 1.88, Si94 1.88, Si85 1.96, Si70 2.04", "Si85": "H109 1.47, H121 1.48, H123 1.48, C82 1.96"}, "bader_charges_e": {"C82": -2.69, "Si85": 2.6}, "gap_eV": {"r²SCAN+rVV10": 2.81, "HSE06-D3(BJ)": 3.41}, "band_edges_from_the_vacuum_eV": {"r²SCAN+rVV10": {"highest_filled": -6.03, "lowest_empty": -3.22}, "HSE06-D3(BJ)": {"highest_filled": -6.41, "lowest_empty": -2.99}}, "dipole_e_Å": -0.99}, {"state": "the arriving gas", "is": "an atom of H", "bonded_neighbours_Å": {"H125": "none"}, "bader_charges_e": {"H125": 0.0}, "moments_muB": {"molecule": 1.0, "H125": 1.0}}, {"state": "the surface after the step", "is": "a minimum", "lengths_Å": {"C82–H125": 1.08}, "stiff_vibrations_per_cm": [2171, 2179, 3186], "bonded_neighbours_Å": {"C82": "H125 1.08, Si94 1.86, Si96 1.86, Si70 1.89", "H125": "C82 1.08"}, "bader_charges_e": {"C82": -2.05, "H125": -0.03}, "gap_eV": {"r²SCAN+rVV10": 2.79, "HSE06-D3(BJ)": 3.4}, "band_edges_from_the_vacuum_eV": {"r²SCAN+rVV10": {"highest_filled": -6.03, "lowest_empty": -3.24}, "HSE06-D3(BJ)": {"highest_filled": -6.41, "lowest_empty": -3.01}}, "dipole_e_Å": -0.98}, {"state": "the leaving gas", "is": "a molecule of SiH₃", "stiff_vibrations_per_cm": [2201, 2240, 2240], "bonded_neighbours_Å": {"Si85": "H121 1.48, H109 1.48, H123 1.48"}, "bader_charges_e": {"Si85": 1.93}, "moments_muB": {"molecule": 1.0, "Si85": 0.73}, "homo_lumo_gap_eV": {"r²SCAN+rVV10": 2.71, "HSE06-D3(BJ)": 3.1}}]}, "structures": {"about": "Positions in Å of the reacting groups and the atoms that hold them, with the vacuum along +z. The minima and saddles are r²SCAN+rVV10's. The slab is periodic in its plane, so two bonded atoms may be printed a cell apart.", "the surface before the step": "Si70 7.12 3.10 12.92; C82 7.04 2.97 14.95; Si85 7.45 3.69 16.72; Si94 5.19 3.01 15.28; Si96 8.00 1.39 15.28; H109 6.93 2.77 17.74; H121 8.90 3.83 16.97; H123 6.83 5.01 16.97", "the surface after the step": "Si70 7.10 3.06 12.78; C82 7.03 2.95 14.66; Si94 5.28 3.05 15.28; Si96 7.99 1.49 15.28; H125 7.52 3.81 15.11"}, "notes_on_the_results": {"doubts": ["It ends on a hexagonally stacked bilayer, which is one of this polytype's two sorts of terrace."]}, "run_times": ["search for the lowest product with the learned potential PET-MAD and D3(BJ), 3 runs (122 to 125 atoms): 238 to 470 s each on 16 vCPUs (AMD EPYC).", "r²SCAN+rVV10 relaxation in VASP, with the learned potential PET-MAD choosing the steps, 3 runs (120 to 122 atoms): 315 to 475 s each on 16 vCPUs (AMD EPYC).", "r²SCAN+rVV10 single point in VASP, after a rough start in RPBE, 11 runs (120 to 124 atoms): 172 to 492 s each on 32 vCPUs (AMD EPYC).", "r²SCAN+rVV10 relaxation of a molecule in VASP, with the learned potential PET-MAD choosing the steps, 4 runs (1 to 4 atoms): 75 to 519 s each on 8 vCPUs (AMD EPYC, Intel Xeon).", "r²SCAN+rVV10 single point of a molecule in VASP, after a rough start in RPBE, 4 runs (1 to 4 atoms): 89 to 321 s each on 8 vCPUs (AMD EPYC).", "r²SCAN+rVV10 relaxation in VASP, with the learned potential PET-MAD choosing the steps, 8 runs (121 to 124 atoms): 189 to 430 s each on 32 vCPUs (AMD EPYC, Intel Xeon).", "relaxations with the learned potential PET-MAD and D3(BJ) (124 atoms): 353 s on 8 vCPUs (AMD EPYC).", "search for the step's paths with the learned potential PET-MAD and D3(BJ) (125 atoms): 3,858 s on 16 vCPUs (Intel Xeon).", "starts for a second search with the learned potential PET-MAD and D3(BJ) (125 atoms): 202 s on 8 vCPUs (Intel Xeon).", "searches for saddles and their ends with a learned potential, and not DFT (125 atoms): 114 s on one shared H100.", "first guesses at the step's saddles with the learned potential PET-MAD and D3(BJ) (125 atoms): 321 s on 16 vCPUs (AMD EPYC).", "relaxations with a learned potential, and not DFT (121 atoms): 9 s on one shared H100.", "checks of the proposed structures with the learned potential PET-MAD and D3(BJ) (125 atoms): 44 s on 8 vCPUs (AMD EPYC).", "rev-vdW-DF2 single point of a molecule in VASP, after a rough start in RPBE, 2 runs (1 to 4 atoms): 72 to 229 s each on 8 vCPUs (AMD EPYC, Intel Xeon).", "RPBE single point of a molecule in VASP, after a rough start in RPBE, 2 runs (1 to 4 atoms): 32 to 104 s each on 8 vCPUs (Intel Xeon).", "HSE06-D3(BJ) single point of a molecule in VASP, after a rough start in RPBE, 2 runs (1 to 4 atoms): 55 to 185 s each on 8 vCPUs (AMD EPYC, Intel Xeon).", "rev-vdW-DF2 single point in VASP, after a rough start in RPBE, 2 runs (121 to 124 atoms): 144 to 151 s each on 16 vCPUs (AMD EPYC, Intel Xeon).", "RPBE single point in VASP, after a rough start in RPBE, 2 runs (121 to 124 atoms): 122 to 125 s each on 16 vCPUs (AMD EPYC).", "HSE06-D3(BJ) single point in VASP, after a rough start in RPBE, 2 runs (121 to 124 atoms): 302 to 383 s each on 32 vCPUs (AMD EPYC, Intel Xeon).", "r²SCAN+rVV10 force constants by finite differences in VASP, 2 runs (121 to 124 atoms): 1,880 to 2,740 s each on 32 vCPUs (AMD EPYC).", "r²SCAN+rVV10 force constants by finite differences in VASP, 2 runs (1 to 4 atoms): 307 to 1,753 s each on 8 vCPUs (AMD EPYC, Intel Xeon).", "search for open lines to the bond with the learned potential PET-MAD and D3(BJ) (125 atoms): 322 s on 16 vCPUs (AMD EPYC).", "r²SCAN+rVV10 search for a direct attack in VASP, with the learned potential PET-MAD choosing the steps, 3 runs (125 atoms): 1,212 to 2,114 s each on 32 vCPUs (AMD EPYC)."]}